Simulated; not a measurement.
{"formula": "Ti2TaNb5", "space_group": "I4/mmm", "property": "electric field gradients and quadrupole couplings", "method": {"name": "r²SCAN", "program": "dft", "known_error": "In our tests on 74 crystals, none a known magnet or with a U, 83 quadrupole couplings lay typically 10% from the measured ones, but small ones can be far off, and in four salts with nearly degenerate d orbitals Fe's Mössbauer splittings were mostly 1.6 to 3 times too large."}, "notes": ["The gradients are for atoms at rest. Vzz is the tensor's principal value of largest size. A coupling is the size of eQVzz/h, for the isotope's tabulated quadrupole moment Q (Stone, IAEA, INDC(NDS)-0833, 2021). A site's number counts its element's sites in the structure's order.", "Spin–orbit coupling is left out, which can move the gradients at and beside Ta. In our tests it moved some heavy elements' by next to nothing, and Bi's in Bi₂Se₃ by over half."], "caution": "Some of these results are doubtful; see the notes after them.", "values": {"sites": {"Ti": {"Vzz_1e21_V_per_m2": 0.69, "asymmetry": 0.25, "isotope": "49Ti", "quadrupole_coupling_size_MHz": 4.12, "highest_NQR_line_MHz": 0.878}, "Ta": {"Vzz_1e21_V_per_m2": -4.91, "asymmetry": 0.79, "isotope": "181Ta", "quadrupole_coupling_size_MHz": 376, "highest_NQR_line_MHz": 75.2}, "Nb1": {"Vzz_1e21_V_per_m2": -2.54, "asymmetry": 0.73, "Vzz_axis": "along c", "isotope": "93Nb", "quadrupole_coupling_size_MHz": 19.7, "highest_NQR_line_MHz": 3.14}, "Nb2": {"Vzz_1e21_V_per_m2": -4.76, "asymmetry": 0.8, "isotope": "93Nb", "quadrupole_coupling_size_MHz": 36.8, "highest_NQR_line_MHz": 5.81}}}, "structure": {"cell": {"a": 6.58, "c": 6.576}, "sites": [["Ti", "4c", 0, 0.5, 0], ["Ta", "2a", 0, 0, 0], ["Nb", "2b", 0, 0, 0.5], ["Nb", "8f", 0.25, 0.25, 0.25]], "relaxed_in": "r²SCAN", "starting_structure": "a calculated one from the Alexandria database"}, "ground_state": {"method": "r²SCAN", "program": "dft", "energy_above_hull_meV_per_atom": 45, "magnetic_order": "antiferromagnetic"}, "notes_on_the_results": {"notes": ["By Löwdin's projections, Nb1's d orbitals hold 4.44 electrons, and dxy + dx²−y² − (dxz + dyz)/2 − dz² is 0.00, with z along the axis of Vzz; Nb2's d orbitals hold 4.46 electrons, and dxy + dx²−y² − (dxz + dyz)/2 − dz² is −0.02, with z along the axis of Vzz. These counts move charge from anions to cations, so they compare only between sites with like neighbours, and to about 0.03 electron. A positive imbalance makes Vzz more positive, but uneven p orbitals, which aren't counted, often outweigh it.", "At Ti and Ta, a coarser mesh of k-points may change the gradient by up to a quarter, or by 0.04 × 10²¹ V/m² where it is small.", "The gradients are those of the magnetic state, whose order, uneven filling of the orbitals or slight distortion can give a site a gradient or an asymmetry that the structure's symmetry forbids. Where it makes a site's atoms differ, the largest is given. Vzz runs from −4.76 to −3.22 at Nb2. An NQR line leaves out the hyperfine field of that order, which would split it.", "The remaining notes are on the crystal's structure and ground state.", "DFT often gives a metal weak moments that the real one lacks, so this one's may not be real.", "In its magnetic order, a distortion strains the crystal by up to 0.7%, which is averaged out in the structure that is given."]}, "run_times": {"this_property": ["r²SCAN single point with electric field gradients, 2 runs (16 atoms, spin-polarised): 65 s (360 k-points) and 2.1 min (847 k-points) on 16 vCPUs (AMD EPYC).", "r²SCAN single point (16 atoms, 360 k-points, spin-polarised): 89 s on 16 vCPUs (AMD EPYC).", "Together these used 75 vCPU-minutes."]}}